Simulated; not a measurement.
{"step": "CHCCH* → CHC* + CH*", "face": "CoSi₂(111)", "about": "Part of a network of reactions for the thermal atomic layer deposition of CoSi2 on itself. The slab was cut from the crystal at rev-vdW-DF2's lattice (a = 5.349 Å), and is 10.7 Å thick, with its lowest 50% of atoms held and Si outermost. In rev-vdW-DF2 it had the lowest surface energy of 18 endings of 9 low-index faces that aren't polar, each in its smallest cell, at chemical potentials midway between those of the film's equilibria with its two neighbouring solids. In rev-vdW-DF2's tests of this slab with Cl, CO and an adatom, a finer k-mesh than the energies' moved an energy of adsorption by up to 0.02 eV (1.6%), a wider cell (where the site was the same) by 0.01 eV (1.2%), and more held layers by 0.09 eV (7.5%), where the percentages are of those energies' mean size.", "method": "Plane-wave PAW DFT in our DFT code. rev-vdW-DF2 made the structures and vibrations, from starts that learned potentials proposed, and r²SCAN+rVV10, optB88-vdW and RPBE are single points on those structures. optB88-vdW is close kin to rev-vdW-DF2, so their agreement shows little, and RPBE has no dispersion, so it binds large fragments too weakly. A star marks what is adsorbed. Each fragment is alone in its cell on a clean face, where a film that grows is crowded and rough. Energies are electronic, with no zero-point energy unless they say so. The slab is Co36Si72, with its lowest 54 atoms held, in a cell of 1.12 nm² by 25 Å, with a dipole correction. Its k-mesh is 2×2 shifted for structures and 3×3 shifted for energies, which are extrapolated from a Gaussian smearing of 0.2 eV. Each energy had a search for lower electronic states. rev-vdW-DF2's also tested for a magnet, and the other methods have spin only where it found one. Wavenumbers are with the slab held still, so by the reduced mass the stretch of a bond to one of its atoms is too low, by up to about half where that atom is much the lighter. Reactants and products are each at their lowest found, and apart, from runs that aren't among those timed here. Atoms count as bonded within 1.22 times the sum of their covalent radii plus 0.1 Å, and hollows of different stacking aren't told apart.", "search": "The learned potential PET-MAD began 18 scans and 40 guesses with the bonds half made, and refined the lowest, which it also tried at 24 other places. Another learned potential climbed from 32 copies of the lowest tops. DFT tried 2 of the lowest paths, and a lower one may exist. Moves between sites and conformers are taken to be faster than the step. One calculator jumped between all these structures, which is the likely cause of any warning on its trajectory's energy.", "known_errors": ["Against 15 barriers of small molecules on Ru, Rh, Ir and NiAl, derived from measurements (three are those of functionals that match molecular beams, one of them RPBE), the mean absolute error was 0.41 eV (46% of the mean size) in rev-vdW-DF2, 0.50 (55%) in r²SCAN+rVV10, 0.35 (39%) in optB88-vdW and 0.16 (18%) in RPBE. On average rev-vdW-DF2 put the 7 from the gas 0.56 eV (77%) too low, the 5 splittings on the surface 0.29 eV (31%) too low and the 3 recombinations 0.28 eV (22%) too high. In rev-vdW-DF2, 29 differences between them of over 0.2 eV (0.87 on average) were 58% off, and 86% had the right sign. So rev-vdW-DF2 missed our pass mark (0.2 eV and 25%, with differences under 50% off and 85% right in sign). RPBE met it. Trends between faces are barely tested. No measured case had a halogen, a precursor or a large ligand, or was on Mo or a silicide.", "A random 162 steps were searched again on PET-MAD alone, about three times as hard and from another seed. In rev-vdW-DF2 its top was over 0.1 eV lower (about 14% of a typical barrier) in 24, and that much higher in 11. Only 10 of the lower ones were converged saddles that lead to the products, and those were at most 0.5 eV lower.", "As a test of the program alone, VASP made r²SCAN+rVV10 single points on the same structures for 1099 steps of smaller fragments without spin. Its barriers differed from our DFT code's by a mean 0.004 eV (0.6% of their mean size), and by at most 0.03."], "outcome": "The top is a saddle that was converged on DFT's forces, with a negative curvature along its mode. DFT relaxations from its two sides gave the structures before and after it. Those could stop at 0.05 eV/Å, so either may be a shelf and no true minimum.", "top_above_the_reactants_eV": {"rev-vdW-DF2": 1.33, "r²SCAN+rVV10": 1.49, "optB88-vdW": 1.32, "RPBE": 1.36, "range": "0.17 eV, 12% of their mean size (0.17 eV without RPBE)"}, "reaction_energy_eV": {"rev-vdW-DF2": 0.91, "r²SCAN+rVV10": 0.89, "optB88-vdW": 0.95, "RPBE": 1.02, "range": "0.13 eV, 14% of their mean size (0.06 eV without RPBE)", "signs": "agree"}, "rates": {"about": "By transition-state theory, at kT/h over the highest in free energy of the top and the two sides, with no tunnelling, diffusion or count of equivalent paths. Where two fragments meet, a constant is per site, and is to be multiplied by both coverages. The adsorbate's atoms vibrate harmonically on a rigid slab, with imaginary modes and those under 50 cm⁻¹ raised to that, which understates the entropy of what is loosely bound.", "°C": [200, 300, 400], "forward": {"rev-vdW-DF2_zero_point_change_to_the_top_eV": -0.08, "rev-vdW-DF2_prefactor_over_the_top_at_300_°C_per_s": "3.9e+12", "log10_rate_constant_per_s": {"rev-vdW-DF2": [-0.8, 1.6, 3.3], "r²SCAN+rVV10": [-2.5, 0.2, 2.1], "optB88-vdW": [-0.7, 1.6, 3.3], "RPBE": [-1.1, 1.3, 3.0], "range": [1.8, 1.4, 1.2], "range_without_RPBE": [1.8, 1.4, 1.2]}}, "backward": {"rev-vdW-DF2_zero_point_change_to_the_top_eV": -0.04, "rev-vdW-DF2_prefactor_over_the_top_at_300_°C_per_s": "7.6e+12", "log10_rate_constant_per_s": {"rev-vdW-DF2": [8.9, 9.6, 10.1], "r²SCAN+rVV10": [7.0, 8.0, 8.8], "optB88-vdW": [9.3, 10.0, 10.4], "RPBE": [9.7, 10.3, 10.7], "range": [2.7, 2.3, 1.9], "range_without_RPBE": [2.3, 2.0, 1.6]}}}, "in_rev-vdW-DF2": {"apart": {"CHCCH*": "C to 1 Co and 1 Si (×2); C to 1 Si", "CH*": "C to 2 Co and 2 Si", "CHC*": "C to 1 Co and 1 Si (×2)"}, "along_the_path": {"before": {"eV_against_the_top_on_the_structures_mesh": -1.22, "parting_C1–C3_Å": 1.38, "bonded": "C to 1 Co and 1 Si (×3)"}, "top": {"eV_against_the_top_on_the_structures_mesh": 0.0, "parting_C1–C3_Å": 2.43, "bonded": "C to 1 Co and 1 Si (×3)"}, "after": {"eV_against_the_top_on_the_structures_mesh": -0.08, "parting_C1–C3_Å": 2.98, "bonded": "C to 1 Co and 1 Si (×3)"}}, "at_the_top": {"bonds_to_the_slab_Å": {"C1–Co(s)": [1.85], "C1–Si(s)": [1.86], "C3–Si(s)": [1.8], "C3–Co(s)": [1.98], "C4–Si(s)": [1.92], "C4–Co(s)": [2.11]}, "own_bonds_Å": {"C1–H2": 1.09, "C3–C4": 1.35, "C4–H5": 1.1}, "bader_charge_e": -2.46, "bader_charges_e": {"C1": -1.02, "H2": 0.08, "C3": -0.95, "C4": -0.66, "H5": 0.09}, "work_function_eV": {"clean": 5.15, "with_it": 4.76}, "d_band_centre_of_the_bonded_atoms_when_clean_eV": -1.26, "largest_move_of_a_slab_atom_Å": 0.24, "wavenumbers_cm-1": "210i 234 331 369 449 506 528 626 663 720 838 1005 1398 2999 3062", "structure_Å": "C1 0.00 0.00 1.07; H2 -0.32 0.07 2.11; C3 0.65 2.34 1.17; C4 1.92 2.77 1.39; H5 2.23 3.47 2.17; Co(s) -0.82 -0.02 -0.59; Si(s) 1.26 -1.05 0.20; Co(s) 1.18 3.20 -0.53; Si(s) -0.84 2.11 0.20; Si(s) 3.20 2.07 0.15"}}, "run_times": ["a search for a fragment's poses with the learned potential PET-MAD (113 atoms): 837 s on 16 vCPUs (AMD EPYC).", "a search for a step's saddles with the learned potential PET-MAD (113 atoms): 1,839 s on 16 vCPUs (AMD EPYC).", "rev-vdW-DF2 search for a saddle and its ends in our DFT code, with the learned potential PET-MAD choosing the steps (113 atoms): 867 s on 16 vCPUs (AMD EPYC).", "rev-vdW-DF2 relaxation of a slab in our DFT code (108 atoms): 32 s on 16 vCPUs (AMD EPYC).", "rev-vdW-DF2 single point on a slab in our DFT code, with a search for lower electronic states, 3 runs (108 to 113 atoms): 21 to 448 s each on 16 vCPUs (AMD EPYC).", "r²SCAN+rVV10 single point on a slab in our DFT code, with a search for lower electronic states, 2 runs (108 to 113 atoms): 135 to 200 s each on 16 vCPUs (AMD EPYC).", "optB88-vdW single point on a slab in our DFT code, with a search for lower electronic states, 2 runs (108 to 113 atoms): 38 to 61 s each on 16 vCPUs (AMD EPYC).", "RPBE single point on a slab in our DFT code, with a search for lower electronic states, 2 runs (108 to 113 atoms): 31 to 45 s each on 16 vCPUs (AMD EPYC).", "searches for saddles and their ends with a learned potential, and not DFT (113 atoms): 14 s on one shared H100.", "rev-vdW-DF2 force constants of an adsorbate by finite differences in our DFT code (113 atoms): 509 s on 16 vCPUs (AMD EPYC)."]}